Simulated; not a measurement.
{"formula": "SrZr4(PO4)6", "space_group": "R-3", "property": "point defect", "of": {"defect": "interstitial Sr"}, "method": {"name": "r²SCAN supercell at one k-point, searched from several starting structures in PBEsol, relaxed in VASP, given its energies by single points in our DFT code, corrected for its size, and set against HSE06's band edges", "program": "VASP 6.6.1 for the supercells' structures, with our DFT code for their energies, our DFT code for the band edges and the permittivity, and pydefect 0.10.1 for the correction", "known_error": "This sort of defect wasn't checked systematically, but donors' levels deeper than 0.1 eV were 0.4 eV from measured ones on average, and anion vacancies' 0.6 eV; formation energies were 0.5 eV off for Schottky and Frenkel pairs, nearly all in halides, and a like calculation of neutral oxygen vacancies was 0.8 eV off. All those tests but the oxygen vacancies' had VASP's energies for the supercells, and not our DFT code's. The cells weren't relaxed again in our DFT code, which would usually change the energies only slightly. A capture's relaxation and emission peak are more sensitive to that."}, "notes": ["Charges from +2 to 0 were calculated, in a supercell of 105 atoms whose images lie 9.3 Å apart. There, at one mean-value k-point, away from Γ, VASP relaxed six defect structures with PBEsol, and then, with r²SCAN, the best at each charge that the defect held. A relaxation stops, often at its first step in the second functional, once it is predicted to gain under 4 meV more in the first or 8 meV in the second, and that gain is counted. One that runs out of steps may have up to 50 meV left. The size correction (after Kumagai and Oba) uses a static permittivity of 8.9 to 11.9 by axis.", "Only its likeliest places were calculated, so a lower one may have been missed. Only the nearest neighbours are listed, so longer bonds may be left out. HSE06 often makes so wide a gap too narrow, by a few tenths of an eV or, in the widest, by over 2 eV, so levels may lie further from one edge or both than is given, and one just inside the true gap may be missed. The edges' error also passes into the formation energies of charged states, and of those with a shallow or localised carrier.", "The remaining notes are on the crystal's structure and ground state.", "The gap in r²SCAN is typically 20 to 30% too narrow, by our tests."], "caution": "Some of these results are doubtful; see the notes after them.", "structure": {"cell": {"a": 8.738, "c": 23.458}, "sites": [["Sr", "3a", 0, 0, 0], ["Zr", "6c", 0, 0, 0.1496], ["Zr", "6c", 0, 0, 0.3559], ["P", "18f", 0.0083, 0.2907, 0.7476], ["O", "18f", 0.0025, 0.1822, 0.0881], ["O", "18f", 0.0035, 0.8086, 0.1972], ["O", "18f", 0.0568, 0.2201, 0.4029], ["O", "18f", 0.0652, 0.2187, 0.6975]], "relaxed_in": "r²SCAN", "starting_structure": "a calculated one from the Materials Project"}, "values": {"host_band_gap_eV": 6.41, "stable_charges": [2, 1, 0], "further_charges_may_be_stable": true, "transition_levels": [{"charges": "+2/+1", "above_valence_band_eV": 5.35, "below_conduction_band_eV": 1.06}, {"charges": "+1/0", "above_valence_band_eV": null, "below_conduction_band_eV": null}], "formation_energy_with_fermi_level_at_valence_band_top_eV": {"+2": -7.43, "+1": -2.08, "0": null}, "formation_energy_with_fermi_level_in_mid_gap_eV": -1.01, "growth_for_these_energies": {"favours_the_defect": "most", "chemical_potentials_from_elements_at_0_K_eV": {"Sr": -4.21}, "in_equilibrium_with": ["elemental P", "solid ZrO₂ from the Materials Project", "solid Sr₃(PO₄)₂ from the Materials Project"]}, "opposite_growth": {"chemical_potentials_from_elements_at_0_K_eV": {"Sr": -7.6}, "in_equilibrium_with": ["O₂ gas at 1000 K and 1 bar", "solid ZrP₂O₇ (structure by analogy)", "solid Zr₂O(PO₄)₂ from the Materials Project"], "adds_to_formation_energy_eV": 3.39}, "unpaired_electrons": {"+2": 0, "+1": 1}, "capture_of_a_carrier": {"charge_before": 1, "captures": "hole", "zero_phonon_line_eV": 5.35, "relaxation_energy_eV": 0.59, "mean_phonon_energy_meV": 99, "huang_rhys_factor": null, "classical_barrier_to_nonradiative_capture_eV": null, "emission_peak_if_radiative_eV": 4.75, "emission_width_at_300_K_eV": 0.58}}, "ground_state": {"method": "r²SCAN", "program": "our DFT code", "energy_above_hull_meV_per_atom": 0, "magnetic_order": "none"}, "notes_on_the_results": {"notes": ["Aligned by the mean electrostatic potential, HSE06's valence-band top lies 0.81 eV below r²SCAN's, and its conduction-band bottom 0.39 eV above r²SCAN's, whose gap is 5.21 eV with the supercell's settings. Unless it is said below, a deep level stays put while those edges move, so its depth changes by that edge's shift.", "The formation energies and levels are from single points in our DFT code with r²SCAN, at the same k-point, on the structures that VASP relaxed: the perfect cell's and the defect's at charges of +2, +1 and 0. The elements' energies are our DFT code's too, as the chemical potentials are. The structures, the spins, the orbitals that decide which states count, the band masses and the relaxation that follows a capture are VASP's. So are r²SCAN's own gap and band edges above, and the energy by which the perfect crystal traps a carrier, which therefore compares only roughly with the energies here.", "The level (+1/0) isn't given: a further electron may well be held like the one before it, but this method can't show how deeply. It isn't known whether the defect can turn negative.", "At a charge of +2, it has 6 O at 2.61 to 2.63 Å. At a charge of +1, with one unpaired electron and 68% of the atoms' spin on two Zr, it has 6 O at 2.58 to 2.64 Å.", "From its element at 0 K, whatever else that would form, it costs 4.21 eV less.", "At a charge of +1 the defect can capture a hole from the valence-band top, which frees 5.35 eV. The atoms then move, by 1.6 amu^½ Å in mass-weighted distance, and give 0.59 eV to phonons, so the emission peaks at 4.75 eV. Of that relaxation, 0.36 eV is the correction for the cell's size, mostly for the ions' polarisation beyond it. The motion and its forces are only those within the cell. By the forces that set off that motion, the phonons' mean energy is 99 meV. That makes the band 0.57 eV wide at half its height in the cold, and 0.58 eV at 300 K. The classical barrier to capture and the Huang–Rhys factor are too sensitive to the small forces that were left on the initial structure to be given. Any error in HSE06's gap passes into these energies. Stiff modes rule the phonons' mean energy, so a Huang–Rhys factor made from it would be a lower bound. The hole is taken from its band's edge, though by this method it first traps itself in this crystal, by 1.06 eV, which would lower the zero-phonon line by as much. In our tests in GaN, this method's emission peaks were 0.15 to 0.9 eV too low.", "These further numbers aren't settled. By r²SCAN's own states, at +2, +1 and 0, (+1/0) lies 0.36 eV inside the conduction band. A carrier in a wide orbital is counted from its band edge there, and moves with it from r²SCAN to HSE06. The energy of so spread an electron depends on the cell. At its one k-point, the perfect crystal's lowest empty level lies 0.01 eV above the conduction-band bottom.", "These numbers aren't settled, and are only for information. With the Fermi level at the valence-band top, the formation energy came out at 4.11 eV or less at a charge of 0. A bound isn't a run's energy, but that of the next charge with a weakly bound carrier added.", "O₂ is taken as no richer than at 1000 K and 1 bar, and all else is at 0 K. With the Fermi level less than 3.71 eV above the valence-band top its energy is below zero, so it would form until it had pushed the Fermi level back."]}, "run_times": {"this_property": ["Our DFT code, r²SCAN single point (35 atoms, 25 k-points): 13 s on 4 vCPUs (AMD EPYC).", "Our DFT code, HSE06 single point with band energies (35 atoms, 16 k-points, bands at 1 k-point): 96 s on 16 vCPUs (AMD EPYC).", "Our DFT code, r²SCAN single point with band energies (35 atoms, 50 k-points, bands at 4 k-points): 13 s on 16 vCPUs (AMD EPYC).", "Our DFT code, r²SCAN DFPT Γ-point phonons, permittivity and Born charges with their ground state (35 atoms, 25 k-points, further k-points of its own for the field's response): 83 s on 16 vCPUs (AMD EPYC).", "pydefect, finite-size charge corrections, 8 runs: 2 to 4 s each on 4 vCPUs (AMD EPYC), summing to 25 s.", "Our DFT code, r²SCAN single point, 4 runs (1 k-point): from 34 s (105 atoms) to 93 s (106 atoms, spin-polarised, charged cell) on 4 vCPUs (Intel Xeon), summing to 3.9 min.", "Its runs, timed or not, include those on the perfect crystal, and any on an element, but not those behind its hull of competing phases."]}}